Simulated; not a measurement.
{"material": "amorphous Ge₂₃Sb₆Se₄₇S₂₄", "nominal_atomic_percent": {"Ge": 23.0, "S": 24.0, "Sb": 6.0, "Se": 47.0}, "how_its_cells_were_made": "A learned potential (a NEP) cooled 6 melts of about 100 atoms (starting temperature 1200 K) at 0.7 K/ps, under 0.3 GPa, and another, PET-MAD, annealed them. VASP, in r²SCAN+rVV10 without spin, then relaxed each glass's atoms and volume at 0 K. The melts were cooled under a load, which was chosen to bring six trial glasses near their measured densities. So fast a quench leaves more disorder than a real glass has, and the composition may really crystallise or unmix.", "cell": "Number 2 of 6. One cell's values scatter about the glass's.", "atoms_in_the_cell": {"Ge": 23, "S": 24, "Sb": 6, "Se": 47}, "structure": {"method": "A learned potential's quench, last relaxed in r²SCAN+rVV10 by our DFT code.", "cubic_cell_side_angstrom": 14.704, "positions_angstrom": {"Ge": [[8.54, 1.72, 14.47], [12.29, 12.45, 0.67], [2.59, 12.32, 14.15], [7.77, 13.23, 12.5], [6.01, 7.47, 9.44], [12.37, 6.29, 11.13], [1.04, 14.36, 8.58], [8.11, 13.34, 9.06], [7.0, 1.76, 7.09], [13.58, 4.29, 9.34], [11.65, 8.85, 5.56], [3.39, 3.84, 0.94], [4.94, 7.87, 6.0], [6.43, 13.97, 4.64], [6.59, 11.0, 5.4], [14.62, 9.08, 10.18], [8.95, 7.62, 11.31], [1.87, 6.95, 0.8], [6.11, 4.69, 7.36], [9.91, 10.95, 6.76], [2.57, 9.88, 0.96], [1.75, 13.58, 11.43], [10.12, 10.56, 13.12]], "S": [[10.45, 8.71, 14.28], [5.1, 8.99, 8.01], [13.64, 14.23, 0.58], [5.25, 9.47, 4.47], [13.81, 6.15, 5.5], [1.29, 8.69, 14.23], [7.94, 9.92, 6.81], [6.83, 11.55, 9.52], [12.63, 4.9, 4.21], [7.15, 7.39, 12.65], [1.64, 11.87, 1.45], [4.98, 0.18, 3.28], [1.58, 2.7, 0.37], [5.04, 2.41, 0.65], [0.12, 0.16, 10.58], [12.05, 5.88, 8.94], [11.08, 10.94, 4.83], [14.64, 6.0, 1.36], [14.48, 8.09, 8.17], [7.95, 0.83, 5.29], [2.99, 6.92, 5.9], [14.51, 13.49, 6.96], [10.6, 1.24, 13.81], [6.12, 6.82, 1.99]], "Sb": [[10.39, 9.72, 1.82], [6.06, 2.39, 2.9], [14.65, 3.61, 1.92], [2.3, 8.38, 8.06], [14.36, 11.01, 7.21], [11.68, 0.86, 1.33]], "Se": [[13.8, 8.16, 4.69], [0.92, 4.89, 8.28], [10.3, 5.86, 12.17], [12.76, 2.14, 8.68], [4.4, 10.79, 14.43], [13.79, 4.48, 11.69], [13.17, 8.35, 11.9], [10.97, 7.31, 2.59], [3.29, 4.73, 3.17], [6.8, 0.45, 13.44], [2.91, 13.17, 9.43], [11.25, 9.29, 7.86], [7.87, 3.9, 13.72], [9.52, 13.6, 10.96], [12.98, 2.94, 5.04], [6.51, 0.42, 8.96], [6.96, 8.58, 1.21], [8.45, 1.55, 2.12], [8.32, 7.11, 9.06], [9.77, 13.23, 7.34], [5.67, 8.56, 11.51], [4.95, 2.83, 6.48], [5.39, 12.79, 6.39], [2.14, 3.07, 9.03], [3.51, 5.76, 14.26], [3.08, 14.44, 13.23], [11.91, 12.08, 13.04], [8.21, 11.55, 14.12], [7.63, 12.16, 3.63], [11.46, 2.8, 6.89], [5.84, 12.6, 11.19], [7.72, 5.29, 2.47], [8.22, 3.68, 7.77], [1.77, 1.51, 7.31], [13.97, 11.31, 9.76], [2.21, 8.89, 10.71], [4.84, 5.43, 9.22], [1.51, 3.45, 4.0], [9.03, 5.25, 0.52], [2.21, 10.67, 6.91], [10.0, 7.36, 4.71], [6.75, 6.37, 5.83], [0.94, 11.67, 12.56], [12.94, 10.45, 1.74], [9.7, 9.82, 10.92], [10.47, 13.36, 1.9], [2.82, 8.21, 2.59]]}}, "density": {"method": "The volume that VASP's r²SCAN+rVV10 gave after the learned potential's quench.", "known_error": "It was about 4% under the measured density in 32 chalcogenide glasses and films.", "g_per_cm3": 3.59}, "thermal_conductivity": {"method": "Calculated by the harmonic theory of Allen and Feldman, in r²SCAN+rVV10 without spin, by our plane-wave PAW DFT code. That relaxed the cell's atoms again at its volume, to 0.003 eV/Å, and found its force constants by perturbation theory, at 300 eV and Γ. They were interpolated to 4×4×4 wavevectors. The long-ranged forces of the Born charges are left out in this cell, where the filled and empty levels at that k-point, which may be a defect's, lie within 0.5 eV, and the levels there are smeared by 0.05 eV. A mode's diffusivity sums its couplings to the others by the heat flux, and we gave that sum's delta function a Gaussian's standard deviation of 0.46 meV, which is four spacings of the lower half of the modes. The modes have Bose–Einstein statistics, and the structure is frozen at every temperature. Anharmonicity, the long free paths of sound waves, any electrons' heat and a film's interfaces are left out.", "known_error": "It usually reads low, and it failed its check on changes. For about 35 chalcogenide glasses and films at room temperature, it gave a median of about 0.75 of the measured value, and 0.6 to 1.15 for eight in ten. Most bulk selenides read about 0.7, as did Ge₂Sb₂Te₅, the best-measured film, while one laboratory's films and two Te-rich glasses mostly read high. It followed the changes among bulk Ge–Ga–Se glasses, but among like tellurides it did worse than assuming none. Other temperatures are unchecked, and many such glasses soften or crystallise below 600 K.", "at_300_k_w_per_m_k": 0.114, "along_x_y_and_z_at_300_k_w_per_m_k": [0.0905, 0.15, 0.101], "by_temperature_w_per_m_k": {"100 K": 0.103, "150 K": 0.109, "200 K": 0.112, "250 K": 0.113, "300 K": 0.114, "400 K": 0.115, "500 K": 0.115, "600 K": 0.115}}, "run_times": ["r²SCAN+rVV10 relaxation, perturbation theory and Allen–Feldman sums in our DFT code (100 atoms): 1,022 s on 16 vCPUs (AMD EPYC)."]}